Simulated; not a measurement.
{"material": "Hf₂Ga₃ on ZnO(10-10)", "family": "contacts to zinc oxide and gallium oxide", "design": {"semiconductor": "ZnO", "face": "(10-10)", "contact": "Hf2Ga3"}, "name": "Hf₂Ga₃ on ZnO(10-10)", "semiconductor": "ZnO", "semiconductor_face": "(10-10)", "contact": "Hf2Ga3", "contact_structure": "relaxed from COD 1522706", "contact_space_group": "Fdd2", "spin": "none, so any magnetic order is left out", "terminating_element": null, "segregated_element": null, "method": "Periodic cells of alternating semiconductor and contact, each with two interfaces and its own orientation of the contact, which takes the strain. The learned potential PET-MAD chose each cell's endings and arrangement. Our DFT code then relaxed all but the semiconductor's middle in r²SCAN (PAW, 480 eV). A barrier joins r²SCAN's Fermi level to the bulk's HSE06 band edges through the electrostatic potential in that middle, with spin–orbit coupling in the valence edge. It and the interface energy are means of the cell's two interfaces. The interface energy is against the bulk semiconductor and the strained contact, whose strain energy is the learned potential's, at the chemical potentials given, which are in the middle of any range that is left free, and against the pure element for any added atoms. That with no reservoir has each cell at the potentials that favour it least, of those that the two crystals allow. A relaxation has settled once its forces are under 0.12 eV/Å and the next step promises under 0.03 eV, or once they are under 0.35 eV/Å and two steps have gained under 0.03 eV.", "check_against_measurements": {"summary": "This method failed its comparison with measurements on such contacts. Against published electron barriers of 28 contacts on ZnO and β-Ga₂O₃, it was 0.57 eV off (root mean square), and 0.28 eV too low on average. The difference between two contacts was 0.75 eV off, which is worse than the 0.25 eV of predicting none, as it makes barriers vary with the metal far more than measured ones do. Compounds and interface energies are unchecked. That comparison came before the search was made to favour stoichiometric faces, and a rerun of most of its cases was still worse than predicting none. The calculated gaps of ZnO and β-Ga₂O₃ are only 2.50 and 4.19 eV, against a measured 3.35 (as quoted in Allen's thesis, University of Canterbury, 2008) and 4.88 (as quoted by Mock et al., Physical Review B 96, 245205, 2017), so hole barriers are probably too low. So these values are this method's, and aren't known to be a real contact's.", "properties": {}}, "notes": ["every interface is clean and at 0 K; the search lets the outer 3 to 4 Å of each crystal mix, which for a reactive metal can take up most or all of the contact, as that may be only 11 Å thick", "the search is short and can miss the lowest arrangement, and the barriers have no image lowering or band bending", "the k-mesh is shifted to leave out the zone's centre, so states at a band's very edge aren't sampled; a negative barrier means that the Fermi level lies in the band, and its size is rough", "VASP supplied the band edges' small steps from the k-mesh to the true extrema, and the spin–orbit shift", "in choosing the cells, any more or less O than a stoichiometric face has was priced at whichever end of the semiconductor's range of chemical potentials favours it least"], "caution": "Some of these results are doubtful; see the notes after them.", "electron_barrier_eV": -0.45, "hole_barrier_eV": 2.95, "hse06_band_gap_eV": 2.5, "interface_energy_J_per_m2": -1.22, "interface_energy_with_no_reservoir_J_per_m2": 0.09, "values_are": "means over the cells", "cells_without_a_result": 0, "barrier_standard_error_eV": 0.19, "barrier_standard_error_is": "from the 0.27 eV by which such a contact's cells usually scatter", "chemical_potentials_against_the_elements_eV": {"Zn": -1.64, "O": -1.64, "Hf": -0.7, "Ga": -0.47}, "cells": [{"contact_face": "(010)", "contact_strains_percent": [3.8, -4.0], "area_angstrom2": 50.8, "formula": "Ga20Hf19O44Zn41", "electron_barrier_eV": -0.52, "hole_barrier_eV": 3.02, "interface_energy_J_per_m2": -1.42, "rough_electron_barriers_at_the_semiconductors_upper_and_lower_faces_from_the_field_in_its_middle_eV": [-0.43, -0.62], "depth_of_the_deepest_atom_whose_bonding_differs_from_the_bulks_angstrom": 3.7, "k_mesh": [6, 4, 1], "largest_force_eV_per_angstrom": 0.094, "relaxation_settled": true, "thickest_mixed_layer_angstrom": 2.2, "contact_atoms": 39, "contact_atoms_over_3.6_angstrom_from_the_semiconductors": 21, "structure_from_the_learned_potential": {"lattice_angstrom": [[0.0, 5.226, 0.0], [-9.716, 0.0, 0.0], [0.127, -1.989, 34.168]], "species": ["Ga", "Ga", "Ga", "Ga", "Hf", "Hf", "Ga", "Ga", "Hf", "Hf", "O", "O", "Zn", "Zn", "Zn", "O", "Hf", "Zn", "Hf", "O", "O", "O", "O", "Zn", "Zn", "Zn", "O", "Zn", "O", "Zn", "O", "Zn", "O", "Zn", "O", "Zn", "O", "Zn", "O", "Zn", "O", "Zn", "O", "Zn", "O", "Zn", "O", "Zn", "O", "Zn", "O", "Zn", "O", "Zn", "O", "Zn", "O", "Zn", "O", "Zn", "O", "Zn", "O", "Zn", "O", "Zn", "O", "Zn", "O", "Zn", "O", "Zn", "O", "Zn", "O", "Zn", "Zn", "Zn", "O", "O", "O", "Zn", "O", "O", "Zn", "Zn", "O", "Zn", "Zn", "O", "O", "Zn", "O", "O", "Hf", "Zn", "Hf", "O", "O", "Hf", "Ga", "Ga", "Hf", "Hf", "Ga", "Ga", "Ga", "Ga", "Hf", "Hf", "Ga", "Ga", "Hf", "Hf", "Ga", "Ga", "Ga", "Ga", "Hf", "Hf", "Ga", "Ga", "Hf", "Hf"], "cartesian_positions_angstrom": [[-1.839, 0.692, -13.167], [-6.674, 3.368, -12.914], [-4.302, 4.674, -12.981], [-9.075, 2.056, -12.96], [-1.77, 3.235, -11.996], [-6.688, 0.692, -11.502], [-0.138, 0.343, -11.353], [-4.619, 2.926, -11.276], [-3.357, 0.581, -10.691], [-8.284, 3.319, -10.515], [-7.195, 1.824, -9.826], [-7.057, 4.667, -9.774], [-0.998, 1.872, -9.529], [-3.069, 3.246, -9.381], [-1.015, 4.548, -9.316], [-4.658, 0.646, -9.1], [-6.529, 0.706, -8.127], [-9.738, 0.902, -7.445], [-3.201, 0.706, -7.566], [-3.28, 2.683, -7.322], [-6.595, 2.514, -7.295], [-8.02, 5.248, -6.825], [-4.955, 0.091, -6.657], [-8.386, 3.15, -6.667], [-5.022, 3.228, -6.525], [-1.24, 3.184, -6.642], [-1.705, 0.015, -6.448], [-4.867, 0.024, -4.571], [-4.857, 3.265, -4.616], [-1.615, -0.079, -4.485], [-1.617, 3.168, -4.673], [-8.085, 0.023, -4.692], [-8.097, 3.26, -4.685], [-6.478, 2.62, -3.74], [-6.478, 0.64, -3.74], [-3.239, 2.62, -3.74], [-3.239, 0.64, -3.74], [0.0, 2.62, -3.74], [0.0, 0.64, -3.74], [-3.239, 0.008, -1.87], [-3.239, 3.253, -1.87], [0.0, 0.008, -1.87], [0.0, 3.253, -1.87], [-6.478, 0.008, -1.87], [-6.478, 3.253, -1.87], [-4.858, 2.62, -0.935], [-4.858, 0.64, -0.935], [-1.619, 2.62, -0.935], [-1.619, 0.64, -0.935], [-8.097, 2.62, -0.935], [-8.097, 0.64, -0.935], [-1.619, 0.008, 0.935], [-1.619, 3.253, 0.935], [-8.097, 0.008, 0.935], [-8.097, 3.253, 0.935], [-4.858, 0.008, 0.935], [-4.858, 3.253, 0.935], [-3.239, 2.62, 1.87], [-3.239, 0.64, 1.87], [0.0, 2.62, 1.87], [0.0, 0.64, 1.87], [-6.478, 2.62, 1.87], [-6.478, 0.64, 1.87], [0.0, 0.008, 3.74], [0.0, 3.253, 3.74], [-6.478, 0.008, 3.74], [-6.478, 3.253, 3.74], [-3.239, 0.008, 3.74], [-3.239, 3.253, 3.74], [-1.637, 2.603, 4.62], [-1.631, 0.627, 4.708], [-8.084, 2.618, 4.602], [-8.103, 0.655, 4.625], [-4.851, 2.614, 4.69], [-4.844, 0.624, 4.711], [-8.117, 5.217, 6.436], [-4.772, 5.187, 6.556], [-1.73, 5.218, 6.564], [-1.684, 3.245, 6.532], [-8.055, 3.244, 6.521], [-4.792, 3.199, 6.624], [-0.018, 2.588, 7.129], [-6.465, 0.594, 7.31], [-0.056, 0.681, 7.331], [-6.44, 2.548, 7.445], [-3.205, 2.55, 7.595], [-3.243, 0.563, 7.716], [-6.841, 5.094, 9.059], [-9.25, 0.233, 9.167], [-6.658, 2.998, 9.386], [-2.801, 3.199, 9.418], [-3.281, 5.197, 9.612], [-0.144, 1.866, 10.161], [-5.236, 0.356, 10.121], [-8.337, 3.136, 10.558], [-5.162, 2.447, 10.756], [-1.826, 2.742, 11.051], [-0.278, 4.052, 11.52], [-7.625, 4.834, 11.589], [-5.673, 5.092, 12.04], [-2.737, 0.049, 12.208], [-6.965, 2.144, 12.761], [-9.007, 5.06, 13.111], [-4.168, 2.604, 13.4], [-1.636, 1.403, 14.05], [-8.975, 2.612, 14.368], [-6.576, 3.918, 14.454], [-4.1, 5.237, 14.446], [-6.554, 1.236, 15.398], [-1.697, 3.903, 15.282], [-4.739, 3.263, 16.091], [-9.591, 0.676, 15.976], [-2.954, 1.264, 16.696], [-7.867, 3.853, 16.87], [-5.404, 5.218, 17.669], [-0.575, 2.614, 17.609], [-7.879, 1.282, 17.893], [-2.992, 3.936, 17.852], [-5.465, 2.532, 18.752], [-0.552, 5.176, 18.722], [-2.294, 1.98, 19.436], [-7.048, 4.628, 19.621], [-4.091, 5.212, 20.178], [-8.948, 2.618, 20.17]]}, "structure_relaxed_in_r2scan": {"lattice_angstrom": [[0.0, 5.226, 0.0], [-9.716, 0.0, 0.0], [0.177, -2.005, 34.204]], "species": ["Ga", "Ga", "Ga", "Ga", "Hf", "Hf", "Ga", "Ga", "Hf", "Hf", "O", "O", "Zn", "Zn", "Zn", "O", "Hf", "Zn", "Hf", "O", "O", "O", "O", "Zn", "Zn", "Zn", "O", "Zn", "O", "Zn", "O", "Zn", "O", "Zn", "O", "Zn", "O", "Zn", "O", "Zn", "O", "Zn", "O", "Zn", "O", "Zn", "O", "Zn", "O", "Zn", "O", "Zn", "O", "Zn", "O", "Zn", "O", "Zn", "O", "Zn", "O", "Zn", "O", "Zn", "O", "Zn", "O", "Zn", "O", "Zn", "O", "Zn", "O", "Zn", "O", "Zn", "Zn", "Zn", "O", "O", "O", "Zn", "O", "O", "Zn", "Zn", "O", "Zn", "Zn", "O", "O", "Zn", "O", "O", "Hf", "Zn", "Hf", "O", "O", "Hf", "Ga", "Ga", "Hf", "Hf", "Ga", "Ga", "Ga", "Ga", "Hf", "Hf", "Ga", "Ga", "Hf", "Hf", "Ga", "Ga", "Ga", "Ga", "Hf", "Hf", "Ga", "Ga", "Hf", "Hf"], "cartesian_positions_angstrom": [[-1.894, 0.702, -13.22], [-6.713, 3.384, -12.899], [-4.304, 4.68, -13.025], [-9.078, 2.082, -12.971], [-1.781, 3.245, -12.022], [-6.649, 0.725, -11.521], [-0.238, 0.383, -11.414], [-4.626, 3.005, -11.302], [-3.384, 0.587, -10.723], [-8.247, 3.321, -10.556], [-7.179, 1.842, -9.832], [-7.073, 4.697, -9.789], [-0.95, 1.906, -9.541], [-3.045, 3.241, -9.357], [-0.978, 4.569, -9.343], [-4.65, 0.723, -9.102], [-6.524, 0.698, -8.145], [-9.713, 0.901, -7.442], [-3.198, 0.662, -7.586], [-3.247, 2.634, -7.292], [-6.608, 2.494, -7.289], [-8.006, 5.215, -6.824], [-4.947, 0.044, -6.673], [-8.378, 3.126, -6.631], [-5.009, 3.198, -6.541], [-1.224, 3.159, -6.622], [-1.68, -0.0, -6.47], [-4.869, 0.02, -4.591], [-4.858, 3.259, -4.622], [-1.613, -0.071, -4.502], [-1.621, 3.182, -4.652], [-8.084, 0.029, -4.709], [-8.092, 3.273, -4.649], [-6.478, 2.62, -3.74], [-6.478, 0.64, -3.74], [-3.239, 2.62, -3.74], [-3.239, 0.64, -3.74], [0.0, 2.62, -3.74], [0.0, 0.64, -3.74], [-3.239, 0.008, -1.87], [-3.239, 3.253, -1.87], [0.0, 0.008, -1.87], [0.0, 3.253, -1.87], [-6.478, 0.008, -1.87], [-6.478, 3.253, -1.87], [-4.858, 2.62, -0.935], [-4.858, 0.64, -0.935], [-1.619, 2.62, -0.935], [-1.619, 0.64, -0.935], [-8.097, 2.62, -0.935], [-8.097, 0.64, -0.935], [-1.619, 0.008, 0.935], [-1.619, 3.253, 0.935], [-8.097, 0.008, 0.935], [-8.097, 3.253, 0.935], [-4.858, 0.008, 0.935], [-4.858, 3.253, 0.935], [-3.239, 2.62, 1.87], [-3.239, 0.64, 1.87], [0.0, 2.62, 1.87], [0.0, 0.64, 1.87], [-6.478, 2.62, 1.87], [-6.478, 0.64, 1.87], [0.0, 0.008, 3.74], [0.0, 3.253, 3.74], [-6.478, 0.008, 3.74], [-6.478, 3.253, 3.74], [-3.239, 0.008, 3.74], [-3.239, 3.253, 3.74], [-1.636, 2.603, 4.628], [-1.632, 0.628, 4.703], [-8.086, 2.614, 4.616], [-8.101, 0.649, 4.627], [-4.85, 2.612, 4.693], [-4.845, 0.625, 4.711], [-8.127, 5.196, 6.438], [-4.77, 5.186, 6.564], [-1.736, 5.217, 6.567], [-1.68, 3.244, 6.53], [-8.07, 3.222, 6.538], [-4.808, 3.198, 6.625], [-0.032, 2.575, 7.174], [-6.474, 0.58, 7.316], [-0.052, 0.663, 7.324], [-6.448, 2.53, 7.455], [-3.209, 2.551, 7.586], [-3.249, 0.573, 7.713], [-6.805, 5.058, 9.059], [-9.258, 0.253, 9.168], [-6.66, 3.0, 9.393], [-2.786, 3.241, 9.377], [-3.274, 5.217, 9.632], [-0.158, 1.947, 10.019], [-5.247, 0.377, 10.135], [-8.353, 3.156, 10.573], [-5.156, 2.441, 10.788], [-1.85, 2.761, 11.012], [-0.274, 3.981, 11.603], [-7.634, 4.851, 11.558], [-5.697, 5.104, 12.053], [-2.755, 0.138, 12.182], [-7.018, 2.17, 12.8], [-8.942, 5.062, 13.174], [-4.174, 2.608, 13.397], [-1.616, 1.392, 14.033], [-8.969, 2.606, 14.44], [-6.591, 3.933, 14.468], [-4.082, 5.235, 14.432], [-6.518, 1.256, 15.434], [-1.72, 3.898, 15.29], [-4.752, 3.27, 16.109], [-9.567, 0.639, 15.989], [-2.953, 1.269, 16.698], [-7.821, 3.849, 16.93], [-5.38, 5.214, 17.684], [-0.571, 2.621, 17.578], [-7.888, 1.26, 17.93], [-2.992, 3.944, 17.859], [-5.473, 2.51, 18.774], [-0.553, 5.178, 18.736], [-2.3, 1.972, 19.417], [-7.006, 4.646, 19.647], [-4.082, 5.217, 20.212], [-8.927, 2.627, 20.172]]}}, {"contact_face": "(010)", "contact_strains_percent": [3.2, -3.5], "area_angstrom2": 50.8, "formula": "Ga24Hf20O52Zn49", "electron_barrier_eV": -0.38, "hole_barrier_eV": 2.88, "interface_energy_J_per_m2": -1.01, "rough_electron_barriers_at_the_semiconductors_upper_and_lower_faces_from_the_field_in_its_middle_eV": [-0.47, -0.29], "k_mesh": [6, 4, 1], "largest_force_eV_per_angstrom": 0.103, "relaxation_settled": true, "thickest_mixed_layer_angstrom": 3.6, "contact_atoms": 44, "contact_atoms_over_3.6_angstrom_from_the_semiconductors": 25, "structure_from_the_learned_potential": {"lattice_angstrom": [[0.0, 5.226, 0.0], [-9.716, 0.0, 0.0], [3.926, -0.291, 39.492]], "species": ["Ga", "Ga", "Hf", "Hf", "Ga", "Ga", "Ga", "Ga", "Hf", "O", "Zn", "Hf", "Hf", "O", "O", "O", "O", "O", "O", "Zn", "Zn", "Zn", "Zn", "Zn", "O", "O", "O", "Zn", "O", "O", "O", "Zn", "Zn", "Zn", "Zn", "O", "Zn", "O", "Zn", "O", "Zn", "O", "Zn", "O", "Zn", "O", "Zn", "O", "Zn", "O", "Zn", "O", "Zn", "O", "Zn", "O", "Zn", "O", "Zn", "O", "Zn", "O", "Zn", "O", "Zn", "O", "Zn", "O", "Zn", "O", "Zn", "O", "Zn", "O", "Zn", "O", "Zn", "O", "Zn", "O", "Zn", "O", "Zn", "Zn", "Zn", "O", "O", "O", "Zn", "O", "O", "Zn", "O", "Zn", "O", "Zn", "Zn", "Zn", "O", "O", "Zn", "O", "O", "O", "Zn", "Hf", "O", "Hf", "Zn", "O", "Zn", "O", "Zn", "Hf", "Ga", "Hf", "Zn", "Ga", "Hf", "Ga", "Ga", "Ga", "Ga", "Hf", "Hf", "Ga", "Ga", "Hf", "Hf", "Ga", "Ga", "Ga", "Ga", "Hf", "Hf", "Ga", "Ga", "Hf", "Hf", "Ga", "Ga", "Ga", "Ga", "Hf", "Hf"], "cartesian_positions_angstrom": [[-8.911, 0.868, -14.934], [-4.107, 3.513, -14.631], [-8.007, 3.579, -14.419], [-3.193, 0.964, -13.949], [-5.941, -0.294, -13.164], [-0.664, 2.326, -13.293], [-0.667, -0.316, -13.201], [-5.766, 2.283, -13.186], [-8.028, 1.312, -12.157], [-3.216, 0.59, -11.956], [-8.607, 3.961, -11.77], [-4.859, 0.701, -10.656], [-1.572, 0.651, -10.658], [-8.135, 2.504, -10.45], [-4.824, 2.555, -10.104], [-1.627, 2.524, -10.142], [-3.219, 5.273, -9.481], [-0.261, 5.107, -9.403], [-6.257, 5.177, -9.487], [-6.553, 3.207, -9.461], [-9.674, 3.108, -9.316], [-3.216, 3.213, -9.292], [-9.718, 5.199, -7.429], [-6.476, 5.212, -7.49], [-9.689, 3.167, -7.41], [-6.511, 3.185, -7.506], [-3.234, 3.252, -7.383], [-3.241, 5.246, -7.36], [-1.609, 0.623, -6.539], [-8.086, 0.583, -6.58], [-4.883, 0.633, -6.563], [-1.607, 2.598, -6.495], [-4.9, 2.616, -6.539], [-8.067, 2.564, -6.502], [-4.862, 0.003, -4.646], [-4.863, 3.25, -4.69], [-1.617, -0.001, -4.629], [-1.618, 3.252, -4.665], [-8.095, -0.004, -4.652], [-8.094, 3.243, -4.678], [-6.478, 2.62, -3.74], [-6.478, 0.64, -3.74], [-3.239, 2.62, -3.74], [-3.239, 0.64, -3.74], [0.0, 2.62, -3.74], [0.0, 0.64, -3.74], [-3.239, 0.008, -1.87], [-3.239, 3.253, -1.87], [0.0, 0.008, -1.87], [0.0, 3.253, -1.87], [-6.478, 0.008, -1.87], [-6.478, 3.253, -1.87], [-4.858, 2.62, -0.935], [-4.858, 0.64, -0.935], [-1.619, 2.62, -0.935], [-1.619, 0.64, -0.935], [-8.097, 2.62, -0.935], [-8.097, 0.64, -0.935], [-1.619, 0.008, 0.935], [-1.619, 3.253, 0.935], [-8.097, 0.008, 0.935], [-8.097, 3.253, 0.935], [-4.858, 0.008, 0.935], [-4.858, 3.253, 0.935], [-3.239, 2.62, 1.87], [-3.239, 0.64, 1.87], [0.0, 2.62, 1.87], [0.0, 0.64, 1.87], [-6.478, 2.62, 1.87], [-6.478, 0.64, 1.87], [0.0, 0.008, 3.74], [0.0, 3.253, 3.74], [-6.478, 0.008, 3.74], [-6.478, 3.253, 3.74], [-3.239, 0.008, 3.74], [-3.239, 3.253, 3.74], [-1.618, 2.627, 4.664], [-1.617, 0.645, 4.683], [-8.102, 2.617, 4.65], [-8.099, 0.639, 4.678], [-4.855, 2.607, 4.629], [-4.86, 0.633, 4.671], [-8.116, 5.192, 6.496], [-4.862, 5.187, 6.493], [-1.598, 5.213, 6.506], [-4.829, 3.213, 6.535], [-8.133, 3.214, 6.571], [-1.603, 3.234, 6.6], [-6.471, 2.54, 7.366], [-3.239, 0.608, 7.404], [-6.485, 0.568, 7.43], [-3.235, 2.624, 7.456], [-9.715, 0.615, 7.492], [-0.006, 2.599, 7.531], [-6.378, 3.121, 9.229], [-6.548, 5.099, 9.232], [-3.162, 0.484, 9.292], [-9.61, 5.278, 9.322], [-0.039, 3.144, 9.538], [-3.13, 2.599, 9.552], [-7.963, 2.709, 10.266], [-8.061, 0.735, 10.224], [-4.852, 0.199, 10.239], [-1.598, 5.246, 10.276], [-4.969, 2.32, 10.46], [-1.685, 3.323, 10.813], [-7.321, 3.909, 11.869], [-5.098, 4.593, 12.089], [-7.91, 0.673, 12.23], [-3.022, 4.208, 12.287], [-5.834, 1.955, 12.686], [-0.55, 3.318, 12.551], [-2.386, 0.976, 12.779], [-8.436, 3.375, 13.489], [-0.108, 0.546, 14.075], [-2.111, 3.446, 14.084], [-4.311, 0.917, 14.415], [-5.224, 3.328, 14.538], [-7.122, 0.851, 15.007], [-2.244, 0.891, 15.764], [-7.235, 3.519, 16.041], [-9.66, 2.212, 15.97], [-4.878, 4.815, 16.487], [-4.696, 2.182, 17.061], [-9.596, 4.766, 16.948], [-2.578, 4.324, 17.569], [-7.445, 1.735, 17.748], [-6.576, 4.526, 18.622], [-1.628, 1.904, 18.398], [-9.012, 3.262, 19.35], [-4.104, 0.648, 19.312], [-4.105, 3.275, 19.572], [-9.015, 0.652, 19.533], [-6.551, 1.935, 20.445], [-1.642, 4.528, 20.377], [-2.555, 1.748, 21.101], [-7.543, 4.401, 21.232], [-4.784, 4.775, 21.859], [-9.621, 2.14, 21.892], [-4.868, 2.186, 22.643], [-9.696, 4.782, 22.829], [-7.292, 0.88, 23.085], [-2.352, 3.454, 22.915], [-2.359, 0.806, 23.773], [-7.248, 3.471, 23.912]]}, "structure_relaxed_in_r2scan": {"lattice_angstrom": [[0.0, 5.226, 0.0], [-9.716, 0.0, 0.0], [3.885, -0.246, 39.502]], "species": ["Ga", "Ga", "Hf", "Hf", "Ga", "Ga", "Ga", "Ga", "Hf", "O", "Zn", "Hf", "Hf", "O", "O", "O", "O", "O", "O", "Zn", "Zn", "Zn", "Zn", "Zn", "O", "O", "O", "Zn", "O", "O", "O", "Zn", "Zn", "Zn", "Zn", "O", "Zn", "O", "Zn", "O", "Zn", "O", "Zn", "O", "Zn", "O", "Zn", "O", "Zn", "O", "Zn", "O", "Zn", "O", "Zn", "O", "Zn", "O", "Zn", "O", "Zn", "O", "Zn", "O", "Zn", "O", "Zn", "O", "Zn", "O", "Zn", "O", "Zn", "O", "Zn", "O", "Zn", "O", "Zn", "O", "Zn", "O", "Zn", "Zn", "Zn", "O", "O", "O", "Zn", "O", "O", "Zn", "O", "Zn", "O", "Zn", "Zn", "Zn", "O", "O", "Zn", "O", "O", "O", "Zn", "Hf", "O", "Hf", "Zn", "O", "Zn", "O", "Zn", "Hf", "Ga", "Hf", "Zn", "Ga", "Hf", "Ga", "Ga", "Ga", "Ga", "Hf", "Hf", "Ga", "Ga", "Hf", "Hf", "Ga", "Ga", "Ga", "Ga", "Hf", "Hf", "Ga", "Ga", "Hf", "Hf", "Ga", "Ga", "Ga", "Ga", "Hf", "Hf"], "cartesian_positions_angstrom": [[-8.952, 0.862, -14.948], [-4.084, 3.458, -14.681], [-8.013, 3.583, -14.478], [-3.124, 0.928, -13.995], [-5.927, -0.326, -13.183], [-0.639, 2.323, -13.27], [-0.625, -0.32, -13.158], [-5.778, 2.266, -13.207], [-8.033, 1.279, -12.113], [-3.246, 0.705, -11.984], [-8.504, 3.904, -11.835], [-4.876, 0.69, -10.663], [-1.592, 0.651, -10.67], [-8.135, 2.5, -10.41], [-4.839, 2.527, -10.065], [-1.633, 2.502, -10.093], [-3.23, 5.24, -9.497], [-0.262, 5.147, -9.41], [-6.28, 5.177, -9.49], [-6.561, 3.204, -9.451], [-9.677, 3.159, -9.347], [-3.226, 3.205, -9.291], [-9.717, 5.225, -7.449], [-6.483, 5.229, -7.504], [-9.689, 3.192, -7.419], [-6.513, 3.204, -7.491], [-3.238, 3.264, -7.372], [-3.24, 5.256, -7.386], [-1.615, 0.636, -6.542], [-8.089, 0.6, -6.578], [-4.88, 0.64, -6.568], [-1.601, 2.611, -6.502], [-4.902, 2.621, -6.537], [-8.078, 2.579, -6.505], [-4.862, 0.006, -4.659], [-4.863, 3.254, -4.682], [-1.618, 0.003, -4.642], [-1.618, 3.257, -4.66], [-8.095, -0.002, -4.662], [-8.095, 3.248, -4.669], [-6.478, 2.62, -3.74], [-6.478, 0.64, -3.74], [-3.239, 2.62, -3.74], [-3.239, 0.64, -3.74], [0.0, 2.62, -3.74], [0.0, 0.64, -3.74], [-3.239, 0.008, -1.87], [-3.239, 3.253, -1.87], [0.0, 0.008, -1.87], [0.0, 3.253, -1.87], [-6.478, 0.008, -1.87], [-6.478, 3.253, -1.87], [-4.858, 2.62, -0.935], [-4.858, 0.64, -0.935], [-1.619, 2.62, -0.935], [-1.619, 0.64, -0.935], [-8.097, 2.62, -0.935], [-8.097, 0.64, -0.935], [-1.619, 0.008, 0.935], [-1.619, 3.253, 0.935], [-8.097, 0.008, 0.935], [-8.097, 3.253, 0.935], [-4.858, 0.008, 0.935], [-4.858, 3.253, 0.935], [-3.239, 2.62, 1.87], [-3.239, 0.64, 1.87], [0.0, 2.62, 1.87], [0.0, 0.64, 1.87], [-6.478, 2.62, 1.87], [-6.478, 0.64, 1.87], [0.0, 0.008, 3.74], [0.0, 3.253, 3.74], [-6.478, 0.008, 3.74], [-6.478, 3.253, 3.74], [-3.239, 0.008, 3.74], [-3.239, 3.253, 3.74], [-1.617, 2.626, 4.675], [-1.616, 0.646, 4.68], [-8.103, 2.619, 4.659], [-8.1, 0.64, 4.673], [-4.853, 2.608, 4.637], [-4.859, 0.635, 4.665], [-8.122, 5.2, 6.5], [-4.859, 5.191, 6.497], [-1.599, 5.217, 6.514], [-4.826, 3.22, 6.534], [-8.137, 3.223, 6.568], [-1.603, 3.239, 6.599], [-6.472, 2.55, 7.369], [-3.239, 0.616, 7.412], [-6.485, 0.579, 7.425], [-3.235, 2.63, 7.468], [-9.717, 0.622, 7.502], [-0.006, 2.603, 7.544], [-6.381, 3.14, 9.223], [-6.547, 5.117, 9.229], [-3.164, 0.498, 9.31], [-9.615, 5.296, 9.346], [-0.033, 3.158, 9.536], [-3.14, 2.598, 9.55], [-7.955, 2.729, 10.274], [-8.056, 0.758, 10.235], [-4.852, 0.179, 10.23], [-1.606, 5.248, 10.295], [-4.969, 2.334, 10.449], [-1.68, 3.323, 10.803], [-7.342, 3.931, 11.865], [-5.118, 4.632, 12.094], [-7.901, 0.676, 12.248], [-3.036, 4.162, 12.289], [-5.815, 1.978, 12.674], [-0.538, 3.286, 12.512], [-2.395, 0.894, 12.837], [-8.444, 3.377, 13.492], [-0.139, 0.555, 14.1], [-2.068, 3.402, 14.055], [-4.311, 0.991, 14.435], [-5.299, 3.35, 14.55], [-7.118, 0.847, 14.997], [-2.27, 0.852, 15.789], [-7.265, 3.53, 16.059], [-9.683, 2.22, 15.976], [-4.851, 4.822, 16.486], [-4.736, 2.189, 17.107], [-9.589, 4.768, 17.005], [-2.566, 4.313, 17.623], [-7.473, 1.723, 17.744], [-6.547, 4.525, 18.597], [-1.596, 1.889, 18.407], [-8.978, 3.253, 19.35], [-4.088, 0.632, 19.315], [-4.092, 3.264, 19.611], [-8.993, 0.65, 19.55], [-6.53, 1.924, 20.421], [-1.616, 4.51, 20.39], [-2.541, 1.722, 21.112], [-7.53, 4.382, 21.233], [-4.794, 4.794, 21.86], [-9.623, 2.128, 21.889], [-4.845, 2.19, 22.602], [-9.684, 4.786, 22.822], [-7.294, 0.897, 23.044], [-2.325, 3.442, 22.921], [-2.347, 0.784, 23.805], [-7.231, 3.465, 23.947]]}}], "notes_on_the_results": {"notes": ["in cells 1 and 2 one or more of the contact's atoms have at least four O neighbours, as in their oxide, which the mixed layer's thickness can miss; the barrier is that of this reacted interface", "at electron barriers under 0.37 eV the Fermi level is inside r²SCAN's own conduction band, whose electrons may hold the barrier up", "in all of its cells the two crystals have mixed, so the interface isn't abrupt: the barrier there is that of the mixed layer found, and not of the contact's own crystal and face, and the interface energy includes the heat of that reaction, as far as this thin cell and short search let it go", "the search could add or remove atoms at the chemical potentials given, as if from a reservoir, and the interface energy includes what that gained; had the two crystals been their only source, with pure elements left over, the same cells would give 0.09 J/m², or less if those elements reacted in turn"]}, "run_times": ["structure search with the learned potential PET-MAD, 3 runs (124 to 145 atoms): 481 to 665 s each on 16 vCPUs (AMD EPYC, Intel Xeon).", "r²SCAN relaxation in our DFT code, 2 runs (124 to 145 atoms): 183 to 340 s each on 16 vCPUs (AMD EPYC, Intel Xeon).", "r²SCAN single point in our DFT code (124 atoms): 694 s on 16 vCPUs (AMD EPYC).", "r²SCAN single point in our DFT code (145 atoms): 398 s on 16 vCPUs (Intel Xeon)."]}